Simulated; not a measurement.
{"formula": "Mg3Ag12In", "space_group": "P4/mmm", "property": "plasma frequency and Fermi velocity", "method": {"name": "r²SCAN", "program": "The DFT code and BoltzTraP2 26.3.1", "known_error": "In our tests on 28 metals, its plasma frequencies missed the measured ones by 13% in the median and were mostly too high, most of all in the magnets Fe and FeSn, at 1.7 and 2.6 times the measured."}, "notes": ["BoltzTraP2 interpolated the bands from 3174 irreducible k-points. The sums over the Fermi surface are at 300 K, without spin–orbit coupling. The plasma frequency is Drude's, unscreened. All electrons are taken to have one mean free path λ, which isn't calculated. Correlations that make electrons heavier are left out."], "structure": {"cell": {"a": 4.149, "c": 16.447}, "sites": [["Mg", "1a", 0, 0, 0], ["Mg", "2g", 0, 0, 0.247], ["Ag", "1c", 0.5, 0.5, 0], ["Ag", "1d", 0.5, 0.5, 0.5], ["Ag", "2h", 0.5, 0.5, 0.2473], ["Ag", "4i", 0, 0.5, 0.1233], ["Ag", "4i", 0, 0.5, 0.3711], ["In", "1b", 0, 0, 0.5]], "relaxed_in": "r²SCAN", "starting_structure": "a calculated one from the Alexandria database"}, "values": {"plasma_frequency_eV": 7.64, "rms_fermi_velocity_1e5_m_per_s": 12.0, "resistivity_times_mean_free_path_1e-16_ohm_m2": 10.5, "lowest_plasma_frequency_eV": 7.17, "highest_plasma_frequency_eV": 7.87, "resistivity_times_mean_free_path_along_best_axis_1e-16_ohm_m2": 9.9, "resistivity_times_mean_free_path_along_worst_axis_1e-16_ohm_m2": 11.9}, "ground_state": {"method": "r²SCAN", "program": "dft", "energy_above_hull_meV_per_atom": 5, "magnetic_order": "none"}, "notes_on_the_results": {"notes": ["The plasma frequency is 7.87 eV in the ab plane and 7.17 along c, with a root mean square of 7.64. On their own k-mesh, these sums have 0.28 states per eV and atom at the Fermi level.", "The resistivity times λ is 9.90 × 10⁻¹⁶ Ω m² in the ab plane and 11.9 along c, with a harmonic mean of 10.5."]}, "run_times": {"this_property": ["r²SCAN single point with band energies, 18 runs (16 atoms, 196 k-points): from 16 s (bands at 40 k-points) to 93 s (bands at 320 k-points) on 16 vCPUs (Intel Xeon), summing to 17 min.", "BoltzTraP2, band interpolation and Boltzmann transport, 5 runs (16 atoms, 10 bands): from 16 s (40 irreducible k-points) to 27 s (1,224 irreducible k-points) on 4 vCPUs (Intel Xeon), summing to 1.7 min.", "BoltzTraP2, band interpolation and Boltzmann transport (16 atoms, 10 bands, 3,174 irreducible k-points): 59 s on 32 vCPUs (AMD EPYC).", "Together these used 5.2 vCPU-hours."]}}